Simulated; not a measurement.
{"formula": "CH3NH3AsO2·H2O", "space_group": "P2_1", "property": "lattice thermal conductivity", "of": {"temperature_K": 600}, "method": {"name": "the phonons' Boltzmann equation with three-phonon, four-phonon and isotope scattering, and wave-like tunnelling between branches, on forces from r²SCAN+rVV10", "program": "The DFT code, phono3py 4.13 and FourPhonon 1.3, with our own scripts for the force constants", "known_error": "In our tests near 300 K, some in PBEsol, crystals that were too anharmonic for this method or had imaginary modes came out at 0.3 to 4 times the measured value."}, "notes": ["An element's sites are numbered in the order in which the structure lists them.", "Wavevectors q are in the reciprocal axes of the conventional cell.", "The remaining notes are on the crystal's structure and ground state.", "The gap in r²SCAN+rVV10 is typically 20 to 30% too narrow, by our tests."], "caution": "Some of these results are doubtful; see the notes after them.", "structure": {"cell": {"a": 5.411, "b": 4.652, "c": 10.226, "beta": 94.47}, "sites": [["C", "2a", 0.0411, 0, 0.1603], ["H", "2a", 0.1102, 1.0002, 0.3623], ["H", "2a", 0.1212, 0.4986, 0.9097], ["H", "2a", 0.149, 0.1939, 0.1462], ["H", "2a", 0.1491, 0.6806, 0.6899], ["H", "2a", 0.1453, 0.3096, 0.6904], ["H", "2a", 0.1549, 0.8116, 0.145], ["H", "2a", 0.4206, 0.0025, 0.85], ["H", "2a", 0.4989, 0.8283, 0.9804], ["As", "2a", 0.4371, 0.4883, 0.395], ["O", "2a", 0.3004, 0.9944, 0.6877], ["O", "2a", 0.4349, 0.1094, 0.4431], ["O", "2a", 0.4859, 0.5156, 0.0635], ["N", "2a", 0.0415, 0.4964, 0.7048]], "relaxed_in": "r²SCAN+rVV10", "starting_structure": "a measured one from the Crystallography Open Database"}, "values": {"conductivity_W_per_m_K": null}, "ground_state": {"method": "r²SCAN+rVV10", "program": "dft", "energy_above_hull_meV_per_atom": 66, "magnetic_order": "none"}, "notes_on_the_results": {"notes": ["The conductivity isn't settled, since at 600 K the calculated widths of its phonons are on average 66.3% of their frequencies, counting none as over 100%, and we trust this perturbation theory only up to 8%. Without four-phonon scattering, whose calculated rates are unsure once they are so high, the mean width would be 12.2%. The fitted force constants give no imaginary phonon.", "Much of the heat would pass by tunnelling between modes, which this method overestimates in a crystal of weakly bound layers, chains or molecules. The solution itself came to 4.21 W/(m K), as a mean over directions. That and the figures below may be far off, and count as no values. In our tests, crystals that were too anharmonic mostly came out at 0.4 to 0.9 times their measured conductivities, but CuI at 4 times. The force constants were fitted to the forces in 142 randomly displaced supercells, with Born charges found by perturbation theory with r²SCAN.", "By direction, the solution came to 3.99 W/(m K) along a, 4.68 along b and 3.79 along c, and its principal values are 2.84, 4.68 and 5.11. The lowest lies 40° from c. The lowest isn't settled, since much of it is tunnelling between modes, which this method overestimates across weakly bound layers or chains. The middle principal value, 4.68, may be too high, since 97% of it is tunnelling between modes, which this method overestimates across weakly bound chains or molecules.", "The heat capacity is 2.77 MJ/(m³ K). In displacements as large as classical thermal motion's, the cubic forces are 26% of the harmonic ones. The strongest bonds set that figure, which says little of a loosely held atom. Over all the modes, most of which carry little heat, the phonons' widths are on average 66.3% of their frequencies, and would be 12.2% without four-phonon scattering. Four-phonon collisions make 65% of the scattering of those that carry the heat.", "Half of the heat is carried by phonons below 44 cm⁻¹, and nine tenths below 540, in a spectrum that reaches 3384 and whose widest gap runs from 1688 to 2782. Half is carried by free paths of over 0.44 nm, in modes that hold 0.91% of the heat capacity. Half is carried by phonons that are faster than 2.0 km/s, and half by those that live longer than 0.24 ps. These medians follow whichever modes still carry the heat, so more scattering can raise them.", "By frequency, in steps of 100 cm⁻¹ from zero, the shares of the heat are 65, 3, 3, 5, 4, 11 and 5%, with 2% above 700. By branch, counted from the lowest at each wavevector, the first 6 carry 25, 22, 14, 2, 1 and 1%, and the other 78 together 35%.", "These are the 8 modes with the largest shares of the heat on this mesh of 189 wavevectors, each with its number of equivalent wavevectors, its frequency, speed and lifetime, and their joint share: branch 2 at q = (1/7, 0, 0), ×2, 25 cm⁻¹, 2.6 km/s, 2.0 ps, 5.8%; branch 1 at q = (0, 1/9, 0), ×2, 15 cm⁻¹, 2.1 km/s, 2.7 ps, 4.1%; branch 3 at q = (0, 1/9, 0), ×2, 41 cm⁻¹, 4.9 km/s, 0.49 ps, 4.0%; branch 1 at q = (1/7, 0, 0), ×2, 18 cm⁻¹, 2.0 km/s, 2.3 ps, 3.6%; branch 1 at q = (1/7, 1/9, 0), ×4, 24 cm⁻¹, 2.0 km/s, 1.2 ps, 3.3%; branch 3 at q = (1/7, 0, 0), ×2, 31 cm⁻¹, 3.1 km/s, 0.81 ps, 3.1%; branch 2 at q = (1/7, 1/9, 0), ×4, 25 cm⁻¹, 2.0 km/s, 1.0 ps, 2.8%; branch 2 at q = (0, 1/9, 0), ×2, 25 cm⁻¹, 3.0 km/s, 0.67 ps, 2.1%. The modes nearest Γ also stand for the longer waves that the mesh misses, so their shares, and those of the lowest frequencies, depend on the mesh. The four-phonon rates are sampled at random, so the lifetime and share of a mode that is scattered mostly that way can be far off.", "It would be 7% higher without four-phonon scattering, the same with one isotope of each element, and the same by relaxation times, which treat every collision as resisting the flow. Tunnelling between modes gives 98% of it, or 4.1 W/(m K), which is left out of the shares of the heat above. In grains of 100 nm, whose walls scatter every phonon, it is 4.21 W/(m K), or 100% as much. That includes 4.1 W/(m K) of tunnelling, which was calculated again with the walls' scattering added to the modes' widths. Of the heat in those grains, tunnelling aside, half is carried below 45 cm⁻¹ and nine tenths below 541, and the lowest three branches carry 60%. Tunnelling isn't calculated again for the mean values without four-phonon scattering and with one isotope of each element, but is held at 4.1 W/(m K).", "By the fitted force constants, the lowest optical mode at Γ is 55 cm⁻¹, moving the atoms mostly along b, with 74% of its kinetic energy on O (64% on O3) and 15% on As; and the lowest mode of the waves that double the cell, at q = (0, 0, 1/2), is 23 cm⁻¹, moving the atoms mostly along b, with 60% of its kinetic energy on As and 24% on O (14% on O2). Under 40 cm⁻¹ the fit can be off by tens of cm⁻¹, and can hide a weak instability. A mode can be low because its atoms are heavy, so these shares needn't show which atom is held most loosely.", "At 600 K its phonons are strongly damped. Heat then also shifts their frequencies, which is left out, and can change the value by a third or more. The widths and the four-phonon share may be too high, and the conductivity too low, since the crystal has stiff bonds, with phonons up to 3384 cm⁻¹, and where such bonds swing, as in a molecular ion, this method can overstate four-phonon scattering. Hydrogen's zero-point motion is large, and its effect on the force constants is left out. In our test, r²SCAN gave LiH 1.5 times its measured conductivity, and NaH 3 times a pressed pellet's.", "In its harmonic spectrum, by frozen waves, a mode at Γ or on the zone's boundary is too soft, beside the calculation's noise, to be sure of its frequency or that it's real."]}, "run_times": {"this_property": ["Drawing of randomly displaced supercells: 5 s on 4 vCPUs (AMD EPYC).", "r²SCAN+rVV10 single point, 146 runs: from 5 s (84 atoms, 2×2×2 k-mesh) to 28 s (140 atoms, 4 k-points) on 16 vCPUs (AMD EPYC), summing to 25 min.", "r²SCAN DFPT permittivity and Born charges with their ground state (28 atoms, 40 k-points, further k-points of its own for the field's response): 8 s on 16 vCPUs (AMD EPYC).", "phono3py and FourPhonon, phonon Boltzmann transport with three-phonon scattering and randomly sampled four-phonon processes, after a fit of force constants to given forces (28 atoms, 189 three-phonon q-points): 23 min on 32 vCPUs (AMD EPYC).", "Together these used 19 vCPU-hours."]}}